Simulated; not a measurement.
{"material": "Eu on AlSb(001)", "family": "semiconductors under one contact", "design": {"semiconductor": "AlSb", "face": "(001)", "contact": "Eu"}, "name": "Eu on AlSb(001)", "semiconductor": "AlSb", "semiconductor_face": "(001)", "contact": "Eu", "contact_structure": "bcc", "contact_space_group": "Im-3m", "spin": "parallel moments", "terminating_element": null, "segregated_element": null, "method": "Periodic cells of alternating semiconductor and contact, each with two interfaces and its own orientation of the contact, which takes the strain. The learned potential PET-MAD chose each cell's endings and arrangement. Our DFT code then relaxed all but the semiconductor's middle in r²SCAN (PAW, 480 eV). A barrier joins r²SCAN's Fermi level to the bulk's HSE06 band edges through the electrostatic potential in that middle, with spin–orbit coupling in the valence edge. It and the interface energy are means of the cell's two interfaces. The interface energy is against the bulk semiconductor and the strained contact, whose strain energy is the learned potential's, at the chemical potentials given, which are in the middle of any range that is left free, and against the pure element for any added atoms. That with no reservoir has each cell at the potentials that favour it least, of those that the two crystals allow. A relaxation has settled once its forces are under 0.12 eV/Å and the next step promises under 0.03 eV, or once they are under 0.35 eV/Å and two steps have gained under 0.03 eV.", "check_against_measurements": {"summary": "The calculated electron barriers were compared with 84 published values, for cleanly laid metals and a few silicides on 16 semiconductors, and their difference between two semiconductors under one contact was 0.42 eV off (root mean square), or 0.38 eV without two partly finished cases. Diamond, SiC, GaN and ZnO were then set aside, as their barriers had been 0.6 to 1.2 eV off in separate checks of changing the contact, and on the other eleven it was 0.30 eV off, against 0.58 eV for predicting none, with barriers that were 0.16 eV too low on average, and nearly 0.4 eV on ZnS, ZnTe and CdTe. The difference between two contacts on one III–V crystal was worse than predicting none, and so was that between two nitrides or other such compounds on Si or Ge. On Ge, counting a later comparison, six of the seven contacts that were calculated under 0.35 eV measure 0.49 to 0.60. The ordered alloys, InAs, GaSb, AlSb, AlP, BP, BAs, BeTe, CdSe, the polar faces of CdS, compound contacts on any of these but Si and Ge, hole barriers, interface energies and the effect of changing the face are unchecked.", "properties": {"electron barrier": {"bar": "missed, with an error in a change of 0.42 eV, against a bar of 0.40 and 1.50 for predicting no change, once two partly finished cases are counted", "least_change_taken_as_resolved": "0.45 eV"}}, "failed": {"a barrier's change between two contacts on one III–V crystal": "an error in a change of 0.22 eV, against a bar of 0.40 and 0.17 for predicting no change", "a barrier's change between two nitrides or other such compounds on Si or Ge": "an error in a change of 0.36 eV, against a bar of 0.40 and 0.26 for predicting no change"}}, "notes": ["every interface is clean and at 0 K; the search lets the outer 3 to 4 Å of each crystal mix, which for a reactive metal can take up most or all of the contact, as that may be only 11 Å thick", "the search is short and can miss the lowest arrangement, and the barriers have no image lowering or band bending", "the k-mesh is shifted to leave out the zone's centre, so states at a band's very edge aren't sampled; a negative barrier means that the Fermi level lies in the band, and its size is rough", "VASP supplied the band edges' small steps from the k-mesh to the true extrema, and the spin–orbit shift", "the learned potential was given Sr in place of Eu", "the learned potential has no spin; in r²SCAN the moments were set parallel and no other order was tried, though the real crystal may be antiferromagnetic or nonmagnetic"], "caution": "Some of these results are doubtful; see the notes after them.", "electron_barrier_eV": 0.59, "hole_barrier_eV": 0.98, "hse06_band_gap_eV": 1.57, "interface_energy_J_per_m2": -2.34, "interface_energy_with_no_reservoir_J_per_m2": -2.06, "values_are": "means over the cells", "cells_without_a_result": 0, "barrier_standard_error_eV": 0.14, "barrier_standard_error_is": "from the 0.14 eV by which such a contact's cells usually scatter", "chemical_potentials_against_the_elements_eV": {"Al": -0.27, "Sb": -0.27, "Eu": 0.0}, "cells": [{"contact_face": "(100)", "contact_strains_percent": [-1.7, -1.7], "area_angstrom2": 38.2, "formula": "Al14Eu12Sb19", "electron_barrier_eV": 0.59, "hole_barrier_eV": 0.98, "interface_energy_J_per_m2": -2.34, "k_mesh": [4, 4, 1], "largest_force_eV_per_angstrom": 0.073, "relaxation_settled": true, "thickest_mixed_layer_angstrom": 5.6, "contact_atoms": 12, "contact_atoms_over_3.6_angstrom_from_the_semiconductors": 1, "structure_from_the_learned_potential": {"lattice_angstrom": [[4.37, 4.37, 0.0], [-4.37, 4.37, 0.0], [2.125, 0.673, 42.504]], "species": ["Eu", "Eu", "Sb", "Eu", "Eu", "Sb", "Sb", "Al", "Al", "Sb", "Sb", "Al", "Al", "Sb", "Sb", "Al", "Al", "Sb", "Sb", "Al", "Al", "Sb", "Sb", "Al", "Al", "Sb", "Sb", "Al", "Al", "Sb", "Sb", "Al", "Al", "Sb", "Sb", "Eu", "Eu", "Sb", "Eu", "Eu", "Sb", "Eu", "Eu", "Eu", "Eu"], "cartesian_positions_angstrom": [[-2.189, 2.192, -15.306], [-2.184, 6.568, -15.304], [0.004, 0.01, -14.132], [-0.001, 6.651, -11.294], [-0.001, 2.1, -11.287], [-2.136, 4.375, -10.149], [2.135, 4.374, -10.151], [-4.369, 4.372, -8.499], [-0.0, 4.372, -8.475], [0.001, 2.183, -6.957], [0.001, 6.56, -6.958], [-2.185, 2.185, -5.408], [2.185, 2.185, -5.408], [-2.185, 4.37, -3.863], [2.185, 4.37, -3.863], [0.0, 0.0, -2.318], [0.0, 4.37, -2.318], [0.0, 2.185, -0.772], [0.0, 6.555, -0.772], [2.185, 6.555, 0.772], [2.185, 2.185, 0.772], [-2.185, 4.37, 2.318], [2.185, 4.37, 2.318], [0.0, 0.0, 3.863], [0.0, 4.37, 3.863], [0.0, 2.185, 5.408], [0.0, 6.555, 5.408], [-2.186, 2.184, 6.943], [2.184, 2.184, 6.959], [2.187, 4.384, 8.5], [-2.184, 4.356, 8.5], [0.001, 0.001, 10.038], [0.001, 4.372, 10.037], [0.065, 2.186, 11.682], [-0.064, 6.555, 11.689], [-2.184, 4.239, 12.895], [2.189, 4.5, 12.894], [-2.163, 2.195, 15.75], [0.042, 4.371, 17.072], [0.001, -0.0, 17.091], [-2.171, 6.469, 18.588], [-0.101, 7.175, 21.118], [0.023, 2.804, 21.047], [2.124, 5.043, 24.04], [-2.246, 5.022, 24.28]]}, "structure_relaxed_in_r2scan": {"lattice_angstrom": [[4.37, 4.37, 0.0], [-4.37, 4.37, 0.0], [2.14, 0.583, 41.418]], "species": ["Eu", "Eu", "Sb", "Eu", "Eu", "Sb", "Sb", "Al", "Al", "Sb", "Sb", "Al", "Al", "Sb", "Sb", "Al", "Al", "Sb", "Sb", "Al", "Al", "Sb", "Sb", "Al", "Al", "Sb", "Sb", "Al", "Al", "Sb", "Sb", "Al", "Al", "Sb", "Sb", "Eu", "Eu", "Sb", "Eu", "Eu", "Sb", "Eu", "Eu", "Eu", "Eu"], "cartesian_positions_angstrom": [[-2.173, 2.182, -15.16], [-2.188, 6.55, -15.162], [0.003, -0.016, -14.072], [0.002, 6.645, -11.314], [0.001, 2.094, -11.32], [-2.14, 4.371, -10.135], [2.142, 4.37, -10.134], [-4.369, 4.372, -8.513], [0.001, 4.371, -8.486], [0.0, 2.181, -6.958], [0.0, 6.562, -6.959], [-2.185, 2.185, -5.408], [2.185, 2.185, -5.408], [-2.185, 4.37, -3.863], [2.185, 4.37, -3.863], [0.0, 0.0, -2.318], [0.0, 4.37, -2.318], [0.0, 2.185, -0.772], [0.0, 6.555, -0.772], [2.185, 6.555, 0.772], [2.185, 2.185, 0.772], [-2.185, 4.37, 2.318], [2.185, 4.37, 2.318], [0.0, 0.0, 3.863], [0.0, 4.37, 3.863], [0.0, 2.185, 5.408], [0.0, 6.555, 5.408], [-2.185, 2.188, 6.955], [2.185, 2.187, 6.973], [2.187, 4.387, 8.521], [-2.183, 4.359, 8.522], [0.001, 0.006, 10.066], [0.003, 4.376, 10.066], [0.089, 2.192, 11.702], [-0.084, 6.562, 11.702], [-2.183, 4.184, 12.915], [2.188, 4.582, 12.935], [-2.179, 2.261, 15.76], [0.016, 4.456, 17.129], [-0.007, 0.082, 17.128], [-2.186, 6.602, 18.511], [-0.173, 7.074, 21.155], [0.112, 2.702, 21.132], [2.148, 4.974, 23.647], [-2.226, 4.921, 23.865]]}}], "notes_on_the_results": {"notes": ["in cell 1 the two interfaces together are rich in the semiconductor's anions, as the search could choose among a face's endings and add atoms; a real contact with fewer to draw on could have another barrier", "in its cell the two crystals have mixed, so the interface isn't abrupt: the barrier there is that of the mixed layer found, and not of the contact's own crystal and face, and the interface energy includes the heat of that reaction, as far as this thin cell and short search let it go", "the search could add or remove atoms at the chemical potentials given, as if from a reservoir, and the interface energy includes what that gained; had the two crystals been their only source, with pure elements left over, the same cells would give −2.06 J/m², or less if those elements reacted in turn", "the learned potential has this contact's own cell up to 8% from r²SCAN's, so its choice of cells, and the strain energy that the interface energy rests on, are less sure"]}, "run_times": ["structure search with the learned potential PET-MAD, 2 runs (45 to 117 atoms): 265 to 506 s each on 16 vCPUs (AMD EPYC, Intel Xeon).", "r²SCAN relaxation in our DFT code (45 atoms): 78 s on 16 vCPUs (AMD EPYC).", "r²SCAN single point in our DFT code (45 atoms): 422 s on 16 vCPUs (AMD EPYC)."]}